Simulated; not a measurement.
{"formula": "ZnGa2O4", "space_group": "Fd-3m", "property": "point defect", "of": {"defect": "Zn on Ga's site"}, "method": {"name": "r²SCAN supercell at one k-point, searched from several starting structures in PBEsol, corrected for its size, and set against HSE06's band edges", "program": "VASP 6.6.1, with our DFT code for the band edges and the permittivity, and pydefect 0.10.1 for the correction", "known_error": "This sort of defect wasn't checked systematically, but donors' levels deeper than 0.1 eV were 0.4 eV from measured ones on average, and anion vacancies' 0.6 eV, and localised holes were up to 0.8 eV too deep; formation energies were 0.5 eV off for Schottky and Frenkel pairs, nearly all in halides, and a like calculation of neutral oxygen vacancies was 0.8 eV off."}, "notes": ["Charges from +1 to −1 were calculated, in a supercell of 84 atoms whose images lie 10.2 Å apart. There, at one mean-value k-point, away from Γ, VASP relaxed seven defect structures with PBEsol, and then, with r²SCAN, the best at each charge that the defect held. A relaxation stops, often at its first step in the second functional, once it is predicted to gain under 4 meV more in the first or 8 meV in the second, and that gain is counted. One that runs out of steps may have up to 50 meV left. The size correction (after Kumagai and Oba) uses a static permittivity of 10.5.", "The remaining notes are on the crystal's structure and ground state.", "The gap in r²SCAN is typically 20 to 30% too narrow, by our tests."], "caution": "Some of these results are doubtful; see the notes after them.", "values": {"host_band_gap_eV": 4.4, "stable_charges": [0, -1], "further_charges_may_be_stable": true, "transition_levels": [{"charges": "0/-1", "above_valence_band_eV": 1.71, "below_conduction_band_eV": 2.69, "kind": "hole localised at the defect"}], "formation_energy_with_fermi_level_at_valence_band_top_eV": {"0": 1.41, "-1": 3.12}, "formation_energy_with_fermi_level_in_mid_gap_eV": 0.92, "growth_for_these_energies": {"favours_the_defect": "most", "chemical_potentials_from_elements_at_0_K_eV": {"Zn": -2.17, "Ga": -3.76}, "in_equilibrium_with": ["O₂ gas at 1000 K and 1 bar", "solid ZnO from the Materials Project"]}, "opposite_growth": {"chemical_potentials_from_elements_at_0_K_eV": {"Zn": -0.29, "Ga": -0.18}, "in_equilibrium_with": ["solid Ga₂O₃ from the Materials Project", "solid GaO from our own calculations"], "adds_to_formation_energy_eV": 1.7}, "unpaired_electrons": {"0": 1, "-1": 0}}, "structure": {"origin_choice": 2, "cell": {"a": 8.328}, "sites": [["Zn", "8a", 0.125, 0.125, 0.125], ["Ga", "16d", 0.5, 0.5, 0.5], ["O", "32e", 0.2616, 0.2616, 0.2616]], "relaxed_in": "r²SCAN", "starting_structure": "a calculated one from the Materials Project"}, "ground_state": {"method": "r²SCAN", "program": "our DFT code", "energy_above_hull_meV_per_atom": 0, "magnetic_order": "none"}, "notes_on_the_results": {"notes": ["Aligned by the mean electrostatic potential, HSE06's valence-band top lies 0.85 eV below r²SCAN's, and its conduction-band bottom 0.32 eV above r²SCAN's, whose gap is 3.23 eV with the supercell's settings. Unless it is said below, a deep level stays put while those edges move, so its depth changes by that edge's shift.", "At the level (0/−1) the hole is localised on and around one Zn (one with 6 O neighbours). Its energy is taken from the orbital that it empties, in the distorted cell with that orbital filled, since r²SCAN would spread it out, and moves with the valence-band top from r²SCAN to HSE06. In our tests holes that spread this far over their neighbours came out 0.2 to 0.3 eV too deep in a cell of the usual size. It isn't known whether the defect can turn positive, since no starting structure put a second hole into the first one's distortion.", "At a charge of −1, it has 6 O at 2.09 Å, where Ga had 6 O at 1.99 Å. At a charge of 0 the defect has the localised hole. 37% of its orbital is on one Zn, with 51% in all on four O nearby. The Zn's 6 bonds to O, of 2.09 Å, shorten by between 0.00 and 0.12 Å.", "The following capture's numbers are only for information, and aren't settled, since the carrier is loosely trapped, and in GaN such a one's emission came out 0.8 eV too low. At a charge of 0 the defect can capture an electron from the conduction-band bottom, which frees 2.69 eV. The atoms then move, by 1.2 amu^½ Å in mass-weighted distance, and give 0.79 eV to phonons, so the emission peaks at 1.90 eV. Of that relaxation, 0.34 eV is the correction for the cell's size, mostly for the ions' polarisation beyond it. The motion and its forces are only those within the cell. By the forces that set off that motion, the phonons' mean energy is 67 meV, and so the Huang–Rhys factor is 12. That makes the band 0.54 eV wide at half its height in the cold, and 0.59 eV at 300 K. The two states' parabolas cross 1.1 eV up, which is the classical barrier to capture without light. Any error in HSE06's gap passes into these energies.", "At a charge of +1, r²SCAN's own state would be stable. It is left out, since this method can't put a further hole's energy on the same footing as the trapped first one's, so the defect may well turn positive.", "These further numbers aren't settled. A state at a charge of +1 isn't counted, since this method can't put a further, loosely held hole on the same footing as the trapped first one. If it is counted, then by r²SCAN's own states, at +1, 0 and −1, without the trapped one, (+1/0) lies 0.94 eV above the valence-band top.", "By this method a hole also traps itself in the perfect crystal, by perhaps 0.20 eV, so no more than the rest of its depth binds it to the defect.", "O₂ is taken as no richer than at 1000 K and 1 bar, and all else is at 0 K. With the Fermi level less than 1.28 eV below the conduction-band bottom its energy is below zero, so it would form until it had pushed the Fermi level back.", "Only the nearest neighbours are listed, so longer bonds may be left out. HSE06 often makes so wide a gap too narrow, by a few tenths of an eV or, in the widest, by over 2 eV, so levels may lie further from one edge or both than is given, and one just inside the true gap may be missed. The edges' error also passes into the formation energies of charged states, and of those with a shallow or localised carrier.", "The remaining notes are on the crystal's structure and ground state.", "Learned potentials relaxed some other structures of this formula and put them higher, and DFT didn't calculate them, so one may still be lower."]}, "run_times": {"this_property": ["Our DFT code, r²SCAN single point (14 atoms, 4×4×4 k-mesh): 5 s on 4 vCPUs (Intel Xeon Platinum 8259CL).", "Our DFT code, HSE06 single point with band energies (14 atoms, 4×4×4 k-mesh, bands at 1 k-point): 22 s on 16 vCPUs (AMD EPYC).", "Our DFT code, r²SCAN single point with band energies (14 atoms, 5×5×5 k-mesh, bands at 4 k-points): 6 s on 4 vCPUs (AMD EPYC).", "Our DFT code, r²SCAN DFPT Γ-point phonons, permittivity and Born charges with their ground state (14 atoms, 4×4×4 k-mesh, 4×4×4 k-mesh for the density and further k-points of its own for the field's response): 13 s on 16 vCPUs (AMD EPYC).", "pydefect, finite-size charge corrections, 13 runs: 2 s each on 4 vCPUs, summing to 26 s.", "Its runs, timed or not, include those on the perfect crystal, and any on an element, but not those behind its hull of competing phases."]}}